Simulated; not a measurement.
{"formula": "Ca2Fe2O5", "space_group": "Fmmm", "property": "magnetic ordering temperature, exchange couplings and magnons", "method": {"name": "r²SCAN linear response, with a classical Monte Carlo", "program": "The DFT code and UppASD 6.0.2"}, "notes": ["The spins are turned slightly, with all the electrons free to relax, and the energy is mapped on E = −Σ J e·e over pairs of unit vectors, so a positive J favours parallel spins.", "The magnons are from linear spin-wave theory without anisotropy.", "The response leaves out the U with which the crystal was relaxed.", "The Curie–Weiss temperature is much rougher than an ordering temperature, and can have the wrong sign where couplings compete.", "A coupling's neighbours are the number of such pairs that an atom of its first site has, on average.", "With the same couplings, quantum spins S would have mean-field and Curie–Weiss temperatures (S + 1)/S times as large as these classical ones.", "An element's sites are numbered as they come in the structure.", "The remaining notes are on the crystal's structure and ground state.", "In our tests on oxides, the gap in r²SCAN with a U missed measured ones by 0.5 eV on average, and was about as often too wide as too narrow.", "r²SCAN+U can choose the wrong magnetic order, or give one to a crystal that really has none."], "values": {"neel_temperature_K": 598, "mean_field_temperature_K": 895, "curie_weiss_temperature_K": -790, "model_keeps_the_order": true, "magnon_bandwidth_meV": 121, "fastest_magnon_speed_km_per_s": 32, "slowest_magnon_speed_km_per_s": 23, "mean_spins_with_what_they_induce_μB": {"Fe1": 4.68, "Fe2": 4.82}, "chief_couplings": [{"pair": "Fe2–Fe2", "distance_Å": 2.83, "neighbours": 1, "spins": "opposed", "J_meV": -49.0}, {"pair": "Fe2–Fe2", "distance_Å": 4.1, "neighbours": 2, "spins": "opposed", "J_meV": 0.5}, {"pair": "Fe1–Fe2", "distance_Å": 3.71, "neighbours": 2, "spins": "opposed", "J_meV": -49.0}, {"pair": "Fe1–Fe1", "distance_Å": 3.88, "neighbours": 2, "spins": "opposed", "J_meV": -42.7}, {"pair": "Fe1–Fe1", "distance_Å": 3.96, "neighbours": 2, "spins": "opposed", "J_meV": -41.7}]}, "measured": ["Measured on Ca2Fe2O5 (Pnma): Curie-Weiss temperature -615 K.", "Measured on Ca2Fe2O5 (brownmillerite, Pnma): Néel temperature 725 K (powder).", "Measured on Ca2Fe2O5 (orthorhombic, Pnma): Néel temperature 730 K."], "structure": {"cell": {"a": 7.761, "b": 7.921, "c": 14.671}, "sites": [["Ca", "16m", 0, 0.2218, 0.1441], ["Fe", "8d", 0.25, 0, 0.25], ["Fe", "8g", 0.3177, 0, 0], ["O", "8f", 0.25, 0.25, 0.25], ["O", "8h", 0, 0.3304, 0], ["O", "8i", 0, 0, 0.2704], ["O", "16n", 0.2011, 0, 0.1093]], "relaxed_in": "r²SCAN+U (U = 2.5 eV on Fe)", "starting_structure": "a calculated one from the Materials Project"}, "ground_state": {"method": "r²SCAN+U", "program": "dft", "energy_above_hull_meV_per_atom": 18, "magnetic_order": "antiferromagnetic"}, "notes_on_the_results": {"notes": ["In this calculation it is an insulator. The moment on O4 (0.16 μB) counts as induced, and not as a spin. Induced moments are by Hirshfeld's partitioning.", "All of one atom's couplings add up to: Fe1 +276, Fe2 +148 meV. In such a sum each counts as positive where it favours this order. The model fades them out between 7 and 14 Å, and each sum is of the faded ones, though the chief couplings are given whole. In the model, parallel spins lie 209 meV per spin above this order, with the structure held.", "In the model this order is stable against every small turn, so no spiral, canting or other order lies lower.", "The response is on a k-mesh of 50 points, with a smearing of 0.05 eV.", "For Cr, Mn, Fe and Ni, r²SCAN's couplings are usually too strong (judging by Alaei et al., arXiv:2504.15764). Classical spins order too low, which partly hides that in the temperature.", "The remaining notes are on the crystal's structure and ground state.", "The crystal's relaxation began in space group C2/m with 18 atoms in the primitive cell, and ended within 0.03 Å of the higher symmetry of space group Fmmm.", "The crystal lies 18 meV per atom above another structure of this formula, a measured one (COD 7229416) in space group Pnma."]}, "run_times": {"this_property": ["r²SCAN single point (36 atoms, 32 k-points, spin-polarised, light settings): 22 s on 16 vCPUs (Intel Xeon).", "r²SCAN single point with exchange couplings (36 atoms, 50 k-points, spin-polarised): 9.4 min on 16 vCPUs (Intel Xeon).", "UppASD, classical Heisenberg Monte Carlo temperature scan with the model's ground state and spin waves (8 spins and 824 couplings per cell, supercells of some thousands of spins): 2.0 min on 2 vCPUs (AMD EPYC).", "Together these used 2.7 vCPU-hours."]}}